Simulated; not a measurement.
{"material": "YAu on GaN(0001)", "family": "contacts to nitride semiconductors", "design": {"semiconductor": "GaN", "face": "(0001)", "contact": "YAu"}, "name": "YAu on GaN(0001)", "semiconductor": "GaN", "semiconductor_face": "(0001)", "contact": "YAu", "contact_structure": "relaxed from COD 1510318", "contact_space_group": "Pm-3m", "spin": "none, so any magnetic order is left out", "terminating_element": null, "segregated_element": null, "method": "Periodic cells of alternating semiconductor and contact, each with two interfaces and its own orientation of the contact, which takes the strain. The learned potential PET-MAD chose each cell's endings and arrangement. Our DFT code then relaxed all but the semiconductor's middle in r²SCAN (PAW, 480 eV). A barrier joins r²SCAN's Fermi level to the bulk's HSE06 band edges through the electrostatic potential in that middle, with spin–orbit coupling in the valence edge. It is the named face's, and the interface energy is the mean of that face's and the opposite one's. The interface energy is against the bulk semiconductor and the strained contact, whose strain energy is the learned potential's, at the chemical potentials given, which are in the middle of any range that is left free, and against the pure element for any added atoms. That with no reservoir has each cell at the potentials that favour it least, of those that the two crystals allow. A relaxation has settled once its forces are under 0.12 eV/Å and the next step promises under 0.03 eV, or once they are under 0.35 eV/Å and two steps have gained under 0.03 eV.", "check_against_measurements": {"summary": "This method failed its comparison with measurements on such contacts. Against published electron barriers of 13 contacts on GaN and AlN, it was 1.16 eV off (root mean square), though studies of n-type and p-type layers differ by more than that among themselves. Within one study, the difference between two contacts was 1.00 eV off, which is worse than the 0.42 eV of predicting none. AlGaN₂, BN, most compounds and interface energies are unchecked. That comparison came before the search was made to favour stoichiometric faces, and a rerun of most of its cases was still worse than predicting none. The calculated gaps of GaN and AlN are 3.15 and 5.61 eV, against a measured 3.43 (Liu et al., MRS Proceedings) and 6.02 (Physical Review B 82, 075208, 2010). So these values are this method's, and aren't known to be a real contact's.", "properties": {}}, "notes": ["with one cell, the barrier is that of the arrangement found, and another search could give a different one", "on this polar face the barrier is rough, as the potential's slope in the semiconductor's middle is followed in a straight line to the face", "every interface is clean and at 0 K; the search lets the outer 3 to 4 Å of each crystal mix, which for a reactive metal can take up most or all of the contact, as that may be only 11 Å thick", "the search is short and can miss the lowest arrangement, and the barriers have no image lowering or band bending", "the k-mesh is shifted to leave out the zone's centre, so states at a band's very edge aren't sampled; a negative barrier means that the Fermi level lies in the band, and its size is rough", "VASP supplied the band edges' small steps from the k-mesh to the true extrema, and the spin–orbit shift", "in choosing the cells, any more or less N than a stoichiometric face has was priced at whichever end of the semiconductor's range of chemical potentials favours it least", "the search could add or remove outer atoms, so the element that meets the contact needn't be the one that usually ends this face"], "electron_barrier_eV": 1.16, "hole_barrier_eV": 1.99, "hse06_band_gap_eV": 3.15, "interface_energy_J_per_m2": 1.0, "interface_energy_with_no_reservoir_J_per_m2": 1.86, "values_are": "means over the cells", "cells_without_a_result": 0, "barrier_standard_error_eV": 0.27, "barrier_standard_error_is": "from the 0.27 eV by which such a contact's cells usually scatter", "chemical_potentials_against_the_elements_eV": {"Ga": -0.65, "N": -0.65, "Y": -0.94, "Au": -0.94}, "cells": [{"contact_face": "(111)", "contact_strains_percent": [-3.9, -3.9], "area_angstrom2": 61.6, "formula": "Au18Ga61N64Y23", "electron_barrier_eV": 1.16, "hole_barrier_eV": 1.99, "interface_energy_J_per_m2": 1.0, "rough_electron_barrier_at_the_opposite_face_eV": 0.75, "depth_of_the_deepest_atom_whose_bonding_differs_from_the_bulks_angstrom": 5.5, "k_mesh": [4, 4, 1], "largest_force_eV_per_angstrom": 0.09, "relaxation_settled": true, "thickest_mixed_layer_angstrom": 1.1, "contact_atoms": 41, "contact_atoms_over_3.6_angstrom_from_the_semiconductors": 31, "structure_from_the_learned_potential": {"lattice_angstrom": [[-1.594, 8.284, 0.0], [-6.377, -5.523, 0.0], [1.853, -2.2, 40.481]], "species": ["Au", "Au", "Au", "Y", "Y", "Y", "Au", "Au", "Au", "N", "Y", "Y", "Y", "Y", "N", "N", "N", "N", "N", "N", "N", "Ga", "Ga", "Ga", "Ga", "Ga", "Ga", "Ga", "N", "N", "N", "N", "N", "N", "N", "Ga", "Ga", "Ga", "Ga", "Ga", "Ga", "Ga", "N", "N", "N", "N", "N", "N", "N", "Ga", "Ga", "Ga", "Ga", "Ga", "Ga", "Ga", "N", "N", "N", "N", "N", "N", "N", "Ga", "Ga", "Ga", "Ga", "Ga", "Ga", "Ga", "N", "N", "N", "N", "N", "N", "N", "Ga", "Ga", "Ga", "Ga", "Ga", "Ga", "Ga", "N", "N", "N", "N", "N", "N", "N", "Ga", "Ga", "Ga", "Ga", "Ga", "Ga", "Ga", "N", "N", "N", "N", "N", "N", "N", "Ga", "Ga", "Ga", "Ga", "Ga", "Ga", "Ga", "Ga", "Ga", "Ga", "N", "Ga", "N", "N", "N", "N", "Ga", "N", "N", "Ga", "Ga", "Ga", "Ga", "N", "N", "Ga", "Ga", "N", "N", "N", "N", "N", "Ga", "Y", "Y", "Y", "Y", "Au", "Au", "Au", "Y", "Y", "Y", "Au", "Au", "Au", "Y", "Y", "Y", "Au", "Au", "Au", "Y", "Y", "Y", "Au", "Au", "Au", "Y", "Y", "Y"], "cartesian_positions_angstrom": [[-2.011, 1.376, -17.308], [-6.971, 0.439, -17.27], [-3.765, -3.238, -16.519], [-2.574, 4.136, -15.895], [-7.578, 2.956, -15.757], [-4.081, -0.266, -15.501], [-4.841, 2.772, -14.655], [-1.713, 1.739, -14.381], [-1.044, 5.938, -14.246], [-3.973, -1.01, -13.466], [-5.016, -2.86, -13.085], [-1.772, -0.727, -12.634], [-4.942, 0.77, -12.358], [-2.899, 3.717, -12.32], [-4.695, 2.728, -10.863], [-4.817, -2.81, -10.8], [-3.193, 5.537, -10.841], [-0.115, -0.035, -10.784], [-3.158, -0.006, -10.74], [-1.626, 2.848, -10.708], [-6.287, 0.041, -10.689], [-6.442, -3.713, -10.138], [-4.812, 4.59, -10.111], [-6.447, 1.919, -10.092], [-4.751, -1.0, -10.025], [-3.14, 1.81, -9.984], [-1.496, 4.692, -10.016], [-1.589, -0.955, -9.897], [-4.778, 4.598, -8.161], [-6.384, -3.684, -8.155], [-6.377, 1.869, -8.139], [-4.772, -0.936, -8.098], [-3.182, 1.834, -8.075], [-1.586, 4.628, -8.094], [-1.6, -0.934, -8.018], [-4.79, -2.782, -7.474], [-1.574, 2.769, -7.463], [-4.784, 2.77, -7.467], [-6.361, 0.025, -7.465], [-6.364, -5.501, -7.445], [-3.197, 5.495, -7.431], [-3.202, -0.003, -7.416], [-4.782, -2.767, -5.528], [-6.372, 0.007, -5.521], [-3.19, 0.002, -5.49], [-4.783, 2.765, -5.524], [0.004, 0.003, -5.508], [-1.588, 2.764, -5.519], [-3.192, 5.514, -5.5], [-6.375, -3.679, -4.863], [-1.588, 4.604, -4.866], [-4.785, -0.925, -4.865], [-6.372, 1.844, -4.864], [-1.591, -0.922, -4.863], [-3.186, 1.849, -4.866], [-4.788, 4.6, -4.86], [-6.377, -3.682, -2.917], [-1.594, 4.602, -2.917], [-4.783, -0.92, -2.917], [-6.377, 1.841, -2.917], [-1.594, -0.92, -2.917], [-3.188, 1.841, -2.917], [-4.783, 4.602, -2.917], [-4.783, -2.761, -2.277], [-6.377, 0.0, -2.277], [-3.188, 0.0, -2.277], [-4.783, 2.761, -2.277], [0.0, 0.0, -2.277], [-1.594, 2.761, -2.277], [-3.188, 5.522, -2.277], [-4.783, -2.761, -0.32], [-6.377, 0.0, -0.32], [-3.188, 0.0, -0.32], [-4.783, 2.761, -0.32], [0.0, 0.0, -0.32], [-1.594, 2.761, -0.32], [-3.188, 5.522, -0.32], [-6.377, -3.682, 0.32], [-1.594, 4.602, 0.32], [-4.783, -0.92, 0.32], [-6.377, 1.841, 0.32], [-1.594, -0.92, 0.32], [-3.188, 1.841, 0.32], [-4.783, 4.602, 0.32], [-6.377, -3.682, 2.277], [-1.594, 4.602, 2.277], [-4.783, -0.92, 2.277], [-6.377, 1.841, 2.277], [-1.594, -0.92, 2.277], [-3.188, 1.841, 2.277], [-4.783, 4.602, 2.277], [-4.783, -2.761, 2.917], [-6.377, 0.0, 2.917], [-3.188, 0.0, 2.917], [-4.783, 2.761, 2.917], [0.0, 0.0, 2.917], [-1.594, 2.761, 2.917], [-3.188, 5.522, 2.917], [-4.726, -2.765, 4.983], [-6.425, 0.023, 4.772], [-3.233, 0.01, 4.972], [-4.716, 2.691, 4.942], [-0.043, 0.048, 4.85], [-1.552, 2.759, 4.967], [-3.236, 5.523, 4.838], [-6.319, -3.671, 5.61], [-1.583, 4.655, 5.546], [-4.914, -0.855, 5.624], [-6.404, 1.807, 5.534], [-1.622, -0.919, 5.182], [-3.088, 1.82, 5.711], [-4.718, 4.506, 5.558], [-4.3, -3.073, 8.066], [-2.43, 5.185, 7.752], [-7.221, 2.313, 7.747], [-5.946, -3.93, 7.633], [-5.757, -0.31, 7.945], [-2.703, 1.615, 7.793], [-4.3, 4.318, 7.628], [-0.946, -1.225, 8.383], [-4.23, -1.326, 8.697], [-2.611, -0.201, 8.551], [-0.993, 4.376, 8.767], [-5.788, 1.496, 8.776], [-1.026, 2.426, 8.646], [-4.175, 2.59, 8.678], [-0.83, -1.237, 10.364], [-4.192, -1.252, 10.61], [-2.506, -0.319, 10.564], [-0.893, 2.428, 10.641], [-0.906, 4.405, 10.71], [-5.73, 1.58, 10.719], [-4.11, 2.658, 10.693], [0.63, -0.281, 11.294], [-5.644, -0.244, 11.459], [-2.298, 5.482, 11.488], [-4.336, -2.81, 11.695], [-5.877, -3.944, 11.663], [-2.549, 1.465, 11.757], [-4.105, 4.409, 12.129], [-1.595, 6.953, 13.189], [-5.102, -1.488, 13.367], [-0.491, 1.775, 14.321], [-2.421, -2.418, 14.884], [-5.714, 0.865, 15.014], [-2.84, 0.436, 15.57], [-4.311, -4.578, 15.656], [-1.563, 4.344, 15.737], [-0.252, -0.874, 16.438], [-5.036, -1.795, 16.5], [-3.516, 2.84, 17.305], [-5.623, 0.804, 17.918], [-0.724, 1.798, 17.907], [-2.403, -2.42, 17.911], [-2.913, 0.055, 19.366], [-4.416, -4.506, 18.817], [-1.45, 4.644, 19.038], [-0.063, -0.779, 20.197], [-3.528, 2.773, 20.194], [-5.182, -1.828, 20.212], [-5.584, 0.945, 21.619], [-0.787, 1.852, 21.504], [-2.399, -2.616, 20.958], [-2.911, 0.045, 22.457], [-4.253, -4.475, 22.521], [-1.583, 4.616, 22.342]]}, "structure_relaxed_in_r2scan": {"lattice_angstrom": [[-1.594, 8.284, 0.0], [-6.377, -5.523, 0.0], [1.81, -2.266, 40.501]], "species": ["Au", "Au", "Au", "Y", "Y", "Y", "Au", "Au", "Au", "N", "Y", "Y", "Y", "Y", "N", "N", "N", "N", "N", "N", "N", "Ga", "Ga", "Ga", "Ga", "Ga", "Ga", "Ga", "N", "N", "N", "N", "N", "N", "N", "Ga", "Ga", "Ga", "Ga", "Ga", "Ga", "Ga", "N", "N", "N", "N", "N", "N", "N", "Ga", "Ga", "Ga", "Ga", "Ga", "Ga", "Ga", "N", "N", "N", "N", "N", "N", "N", "Ga", "Ga", "Ga", "Ga", "Ga", "Ga", "Ga", "N", "N", "N", "N", "N", "N", "N", "Ga", "Ga", "Ga", "Ga", "Ga", "Ga", "Ga", "N", "N", "N", "N", "N", "N", "N", "Ga", "Ga", "Ga", "Ga", "Ga", "Ga", "Ga", "N", "N", "N", "N", "N", "N", "N", "Ga", "Ga", "Ga", "Ga", "Ga", "Ga", "Ga", "Ga", "Ga", "Ga", "N", "Ga", "N", "N", "N", "N", "Ga", "N", "N", "Ga", "Ga", "Ga", "Ga", "N", "N", "Ga", "Ga", "N", "N", "N", "N", "N", "Ga", "Y", "Y", "Y", "Y", "Au", "Au", "Au", "Y", "Y", "Y", "Au", "Au", "Au", "Y", "Y", "Y", "Au", "Au", "Au", "Y", "Y", "Y", "Au", "Au", "Au", "Y", "Y", "Y"], "cartesian_positions_angstrom": [[-1.966, 1.433, -17.327], [-6.991, 0.49, -17.296], [-3.718, -3.26, -16.537], [-2.577, 4.144, -15.858], [-7.55, 2.99, -15.778], [-4.018, -0.192, -15.466], [-4.829, 2.781, -14.608], [-1.601, 1.777, -14.331], [-1.07, 6.024, -14.241], [-3.951, -1.008, -13.469], [-4.958, -2.892, -13.147], [-1.745, -0.748, -12.669], [-4.957, 0.758, -12.355], [-2.836, 3.723, -12.343], [-4.706, 2.717, -10.83], [-4.815, -2.811, -10.809], [-3.186, 5.535, -10.825], [-0.113, -0.036, -10.749], [-3.166, -0.013, -10.732], [-1.63, 2.845, -10.673], [-6.3, 0.03, -10.675], [-6.436, -3.71, -10.159], [-4.81, 4.583, -10.134], [-6.445, 1.913, -10.094], [-4.753, -1.01, -10.036], [-3.15, 1.807, -9.991], [-1.511, 4.691, -10.007], [-1.602, -0.95, -9.916], [-4.782, 4.596, -8.154], [-6.386, -3.684, -8.144], [-6.38, 1.864, -8.123], [-4.775, -0.94, -8.09], [-3.187, 1.831, -8.061], [-1.592, 4.626, -8.076], [-1.606, -0.937, -8.02], [-4.792, -2.786, -7.48], [-1.578, 2.765, -7.471], [-4.787, 2.768, -7.474], [-6.363, 0.02, -7.471], [-6.371, -5.505, -7.458], [-3.204, 5.497, -7.437], [-3.204, -0.007, -7.424], [-4.784, -2.768, -5.52], [-6.373, 0.005, -5.515], [-3.193, -0.001, -5.486], [-4.784, 2.764, -5.518], [0.0, 0.0, -5.507], [-1.59, 2.763, -5.514], [-3.195, 5.513, -5.496], [-6.378, -3.682, -4.868], [-1.59, 4.602, -4.87], [-4.788, -0.927, -4.868], [-6.375, 1.843, -4.869], [-1.594, -0.923, -4.867], [-3.188, 1.847, -4.87], [-4.79, 4.598, -4.864], [-6.377, -3.682, -2.917], [-1.594, 4.602, -2.917], [-4.783, -0.92, -2.917], [-6.377, 1.841, -2.917], [-1.594, -0.92, -2.917], [-3.188, 1.841, -2.917], [-4.783, 4.602, -2.917], [-4.783, -2.761, -2.277], [-6.377, 0.0, -2.277], [-3.188, 0.0, -2.277], [-4.783, 2.761, -2.277], [0.0, 0.0, -2.277], [-1.594, 2.761, -2.277], [-3.188, 5.522, -2.277], [-4.783, -2.761, -0.32], [-6.377, 0.0, -0.32], [-3.188, 0.0, -0.32], [-4.783, 2.761, -0.32], [0.0, 0.0, -0.32], [-1.594, 2.761, -0.32], [-3.188, 5.522, -0.32], [-6.377, -3.682, 0.32], [-1.594, 4.602, 0.32], [-4.783, -0.92, 0.32], [-6.377, 1.841, 0.32], [-1.594, -0.92, 0.32], [-3.188, 1.841, 0.32], [-4.783, 4.602, 0.32], [-6.377, -3.682, 2.277], [-1.594, 4.602, 2.277], [-4.783, -0.92, 2.277], [-6.377, 1.841, 2.277], [-1.594, -0.92, 2.277], [-3.188, 1.841, 2.277], [-4.783, 4.602, 2.277], [-4.783, -2.761, 2.917], [-6.377, 0.0, 2.917], [-3.188, 0.0, 2.917], [-4.783, 2.761, 2.917], [0.0, 0.0, 2.917], [-1.594, 2.761, 2.917], [-3.188, 5.522, 2.917], [-4.725, -2.764, 4.96], [-6.427, 0.032, 4.768], [-3.222, 0.011, 4.95], [-4.713, 2.7, 4.921], [-0.042, 0.053, 4.829], [-1.547, 2.764, 4.939], [-3.241, 5.53, 4.816], [-6.316, -3.672, 5.607], [-1.59, 4.66, 5.557], [-4.914, -0.848, 5.626], [-6.399, 1.82, 5.55], [-1.609, -0.919, 5.19], [-3.082, 1.824, 5.696], [-4.709, 4.511, 5.563], [-4.309, -3.061, 8.078], [-2.424, 5.185, 7.741], [-7.203, 2.321, 7.737], [-5.947, -3.916, 7.622], [-5.727, -0.322, 7.943], [-2.701, 1.622, 7.771], [-4.306, 4.337, 7.629], [-0.944, -1.209, 8.363], [-4.223, -1.325, 8.739], [-2.615, -0.189, 8.556], [-0.976, 4.391, 8.765], [-5.769, 1.483, 8.776], [-1.034, 2.445, 8.615], [-4.176, 2.594, 8.652], [-0.82, -1.235, 10.331], [-4.172, -1.225, 10.641], [-2.481, -0.302, 10.568], [-0.876, 2.424, 10.618], [-0.875, 4.406, 10.698], [-5.701, 1.565, 10.708], [-4.084, 2.658, 10.679], [0.647, -0.287, 11.264], [-5.642, -0.238, 11.497], [-2.292, 5.485, 11.46], [-4.327, -2.823, 11.688], [-5.846, -3.959, 11.573], [-2.522, 1.481, 11.755], [-4.08, 4.414, 12.08], [-1.547, 6.899, 13.128], [-5.104, -1.548, 13.369], [-0.45, 1.681, 14.344], [-2.448, -2.432, 14.879], [-5.775, 0.744, 15.082], [-2.862, 0.409, 15.566], [-4.252, -4.653, 15.692], [-1.628, 4.246, 15.648], [-0.282, -0.899, 16.375], [-5.066, -1.88, 16.523], [-3.486, 2.759, 17.369], [-5.672, 0.724, 17.967], [-0.727, 1.792, 17.914], [-2.355, -2.463, 17.916], [-2.917, 0.032, 19.423], [-4.402, -4.554, 18.749], [-1.475, 4.617, 19.274], [-0.054, -0.747, 20.219], [-3.581, 2.734, 20.271], [-5.162, -1.909, 20.213], [-5.607, 0.86, 21.596], [-0.789, 1.83, 21.567], [-2.404, -2.633, 20.955], [-2.93, -0.02, 22.468], [-4.251, -4.47, 22.594], [-1.625, 4.611, 22.368]]}}], "notes_on_the_results": {"notes": ["the search could add or remove atoms at the chemical potentials given, as if from a reservoir, and the interface energy includes what that gained; had the two crystals been their only source, with pure elements left over, the same cells would give 1.86 J/m², or less if those elements reacted in turn"]}, "run_times": ["structure search with the learned potential PET-MAD (166 atoms): 877 s on 16 vCPUs (AMD EPYC).", "r²SCAN relaxation in our DFT code (166 atoms): 803 s on 16 vCPUs (Intel Xeon).", "r²SCAN single point in our DFT code (166 atoms): 943 s on 16 vCPUs (AMD EPYC)."]}